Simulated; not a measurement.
{"formula": "KBH4", "space_group": "R-3m", "property": "Bader charges", "method": {"name": "r²SCAN, with Bader's analysis of the density", "program": "our DFT code", "known_error": "In our tests on over 100 crystals, our DFT code's and VASP's mean charges of an element differed by 0.01 e in the median, and by about 0.3 e at most, in perchlorates, where our DFT code's match a calculation with all the electrons."}, "notes": ["A Bader charge is not an oxidation state: in a salt it's usually smaller, and in an alloy it also counts how the atoms share the space.", "Our own script averages the atoms' charges, and gives any maximum of the density on a bond between two like atoms of a non-metal or metalloid to those atoms.", "The remaining notes are on the crystal's structure and ground state.", "The gap in r²SCAN is typically 20 to 30% too narrow, by our tests."], "structure": {"cell": {"a": 4.725, "c": 22.256}, "sites": [["K", "3a", 0, 0, 0], ["K", "3b", 0, 0, 0.5], ["B", "6c", 0, 0, 0.2487], ["H", "6c", 0, 0, 0.1937], ["H", "18h", 0.1407, 0.8593, 0.2672]], "relaxed_in": "r²SCAN", "starting_structure": "a calculated one from the Alexandria database"}, "values": {"mean_charges_e": {"K": 0.86, "B": 1.8, "H": -0.67}, "mean_basin_volumes_Å3": {"K": 20.9, "B": 4.2, "H": 11.5}}, "ground_state": {"method": "r²SCAN", "program": "our DFT code", "energy_above_hull_meV_per_atom": 0, "magnetic_order": "none"}, "run_times": {"this_property": ["Our DFT code, r²SCAN single point with Bader charges (12 atoms, 256 k-points): 11 s on 4 vCPUs (Intel Xeon)."]}}